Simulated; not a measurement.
{"formula": "NaSr2AcS4", "space_group": "P2/m", "property": "band gap", "method": {"name": "HSE06, without phonons or spin–orbit coupling, but for the values that name the coupling", "program": "dft", "known_error": "In our tests on 150 semiconductors to which it gave 1 to 4 eV, HSE06 missed the measured gap by 0.3 eV on average, and was up to about 1 eV too narrow in ionic ones."}, "notes": ["The change that spin–orbit coupling makes to the gap is from HSE06 made self-consistent with it."], "values": {"band_gap_eV": 2.79, "gap_type": "direct", "valence_top_at": "Γ", "conduction_bottom_at": "Γ", "least_direct_gap_eV": 2.79, "band_gap_with_spin_orbit_eV": 2.78, "least_direct_gap_with_spin_orbit_eV": 2.78}, "structure": {"cell": {"a": 7.257, "b": 4.291, "c": 7.363, "beta": 108.87}, "sites": [["Na", "1a", 0, 0, 0], ["Sr", "1f", 0, 0.5, 0.5], ["Sr", "1g", 0.5, 0, 0.5], ["Ac", "1e", 0.5, 0.5, 0], ["S", "2m", 0.2508, 0, 0.7528], ["S", "2n", 0.256, 0.5, 0.2528]], "relaxed_in": "r²SCAN+rVV10", "starting_structure": "a calculated one from the Alexandria database"}, "ground_state": {"method": "r²SCAN+rVV10", "program": "dft", "energy_above_hull_meV_per_atom": 21, "band_gap_eV": 2.23, "band_gap_with_spin_orbit_eV": 2.22, "magnetic_order": "none"}, "run_times": {"this_property": ["HSE06 single point with band energies, 2 runs (8 atoms): 10 s (16 k-points, bands at 1 k-point) and 14 s (48 k-points, bands at 5 k-points) on 16 vCPUs.", "HSE06+SOC single point with band energies (8 atoms, 16 k-points, bands at 1 k-point): 2.7 min on 32 vCPUs (Intel Xeon).", "Together these used 93 vCPU-minutes."]}}